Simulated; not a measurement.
{"formula": "BaPt(PO4)2", "space_group": "C2/m", "property": "Bader charges", "method": {"name": "r²SCAN, with Bader's analysis of the density", "program": "our DFT code", "known_error": "In our tests on over 100 crystals, our DFT code's and VASP's mean charges of an element differed by 0.01 e in the median, and by about 0.3 e at most, in perchlorates, where our DFT code's match a calculation with all the electrons."}, "notes": ["Sites are numbered by element in the order of the structure's list, and are given only where an element's atoms differ by 0.05 e or more.", "A Bader charge is not an oxidation state: in a salt it's usually smaller, and in an alloy it also counts how the atoms share the space.", "Our own script averages the atoms' charges, and gives any maximum of the density on a bond between two like atoms of a non-metal or metalloid to those atoms.", "The values leave out spin–orbit coupling.", "The remaining notes are on the crystal's structure and ground state.", "In our tests on compounds of Rh, Ir, Pd, Pt or Au with oxygen or a halogen, the gap in r²SCAN was typically 30 to 50% narrower than HSE06's, which may itself be too wide."], "structure": {"cell": {"a": 8, "b": 5.206, "c": 7.832, "beta": 95.35}, "sites": [["Ba", "2a", 0, 0, 0], ["Pt", "2c", 0, 0, 0.5], ["P", "4i", 0.3742, 0, 0.6984], ["O", "4i", 0.2476, 0, 0.5405], ["O", "4i", 0.3147, 0, 0.8761], ["O", "8j", 0.0109, 0.2572, 0.311]], "relaxed_in": "r²SCAN", "starting_structure": "a calculated one, made by putting other elements into a structure from the Materials Project or the Crystallography Open Database and relaxing it with the learned potential PET-OMat"}, "values": {"mean_charges_e": {"Ba": 1.72, "Pt": 1.84, "P": 3.86, "O": -1.41}, "charges_of_unlike_sites_e": {"O1": -1.36, "O2": -1.55, "O3": -1.36}, "mean_basin_volumes_Å3": {"Ba": 24.9, "Pt": 12.0, "P": 2.9, "O": 14.7}}, "ground_state": {"method": "r²SCAN", "program": "our DFT code", "energy_above_hull_meV_per_atom": 0, "magnetic_order": "none"}, "run_times": {"this_property": ["Our DFT code, r²SCAN single point with Bader charges (12 atoms, 256 k-points): 25 s on 4 vCPUs (AMD EPYC)."]}}